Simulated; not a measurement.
{"formula": "CsV(SO4)2", "space_group": "P-3", "property": "orbital make-up of the electronic states", "method": {"name": "r²SCAN+U (U = 1 eV on V), with Löwdin's projections of the states", "program": "our DFT code", "known_error": "In our tests on eleven compounds of Cr to Ni, VASP's U, which acts on other orbitals than our DFT code's, gave the d states 1 to 9 points more of the valence edge, in one made the lowest empty state another band's, and moved the d states' centre up by up to 0.4 eV and the anion's p down by up to 0.6 in the five where those were compared, while another choice of orbitals often changes a share by 10 to 60% of itself."}, "notes": ["Our DFT code projects the states on free atoms' orbitals, made orthogonal by Löwdin's method, and our own script averages over energy, so counts and shares are approximate.", "A shell's centre is the mean energy of the middle 80% of its filled states, over all its element's atoms, and its marks are the means around their 10% and 90% points. Its count includes its share of the bonds, so a formally empty shell has one too.", "What a shell has below the lowest energy that is counted, as in the 2s bands of N, O and F, is left out, so its count can be short.", "Energies are from the valence-band top, and states are counted down to −12 eV, or −17 for Cs 5p. A shell may have gaps between its marks, so its centre is a mean and needn't be a level. Weight in a distant band can pull a mark far out, and the centre too.", "The U lowers the filled states of the shell that it acts on and raises the empty ones, so these figures depend on its size.", "The shares of the highest filled and the lowest empty state are means over any states that are degenerate with them. Those within 0.3 eV can differ, since a flatter band nearby can outweigh that state.", "The rest of the states lies in shells that aren't named, such as most elements' outer s, or in no orbital, as between the atoms. Most metals' empty p shells aren't projected on, so their neighbours' counts and shares take in part of that weight.", "The empty d shell of Cs isn't projected on, so the other atoms' shares take in part of that weight.", "These states are calculated without spin–orbit coupling, which would split Cs 5p.", "The remaining notes are on the crystal's structure and ground state.", "In our tests on oxides, the gap in r²SCAN with a U missed measured ones by 0.5 eV on average, and was about as often too wide as too narrow.", "r²SCAN+U can choose the wrong magnetic order, or give one to a crystal that really has none."], "caution": "The crystal's structure or ground state is in some doubt; see the notes after the results.", "values": {"filled_shells": {"Cs 5p": {"electrons_per_atom": 6.0, "centre_eV": -6.75, "lower_mark_eV": -7.3, "upper_mark_eV": -5.7}, "V 3d": {"electrons_per_atom": 3.0, "centre_eV": -2.22, "lower_mark_eV": -7.6, "upper_mark_eV": -0.1}, "S 3p": {"electrons_per_atom": 1.2, "centre_eV": -7.49, "lower_mark_eV": -8.4, "upper_mark_eV": -4.6}, "O 2p": {"electrons_per_atom": 4.9, "centre_eV": -4.22, "lower_mark_eV": -8.4, "upper_mark_eV": -1.7}}, "shares_within_0.3_eV_of_the_valence_band_top_percent": {"V 3d": 70, "O 2p": 27, "the rest": 3}, "shares_within_0.3_eV_of_the_conduction_band_bottom_percent": {"V 3d": 84, "O 2p": 13, "S 3p": 1, "the rest": 2}, "shares_of_the_highest_filled_state_percent": {"V 3d": 69, "O 2p": 29, "the rest": 2}, "shares_of_the_lowest_empty_state_percent": {"V 3d": 87, "O 2p": 9, "S 3p": 3, "the rest": 2}, "other_spins_edge_below_the_valence_band_top_eV": 1.56, "other_spins_edge_above_the_conduction_band_bottom_eV": 1.29, "top_and_bottom_have_opposite_spins": false}, "structure": {"cell": {"a": 4.898, "c": 8.845}, "sites": [["Cs", "1a", 0, 0, 0], ["V", "1b", 0, 0, 0.5], ["S", "2d", "1/3", "2/3", 0.3102], ["O", "2d", "1/3", "2/3", 0.1459], ["O", "6g", 0.0713, 0.3614, 0.3666]], "relaxed_in": "r²SCAN+U (U = 1 eV on V)", "starting_structure": "a calculated one from the Materials Project"}, "ground_state": {"method": "r²SCAN+U", "program": "our DFT code", "energy_above_hull_meV_per_atom": 0, "magnetic_order": "ferromagnetic", "kind_of_order_is_decided_in_this_method": false}, "notes_on_the_results": {"notes": ["The highest energy at which Cs 5p holds most of the states is −6.29 eV, and the next band begins 1.05 eV above that.", "The remaining notes are on the crystal's structure and ground state.", "The magnetic order is undecided, since the lowest states are too close to rank with confidence.", "The electrons with a U may settle in several states, and this is the lowest that a search found in this cell."]}, "run_times": {"this_property": ["Our DFT code, r²SCAN+U single point with density of states (12 atoms, 108 k-points, 1,183-point k-mesh for the density of states, spin-polarised): 23 s on 16 vCPUs (AMD EPYC)."]}}